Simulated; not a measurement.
{"formula": "NiRuSi", "space_group": "Pnma", "property": "Mössbauer parameters", "of": {"nucleus": "99Ru"}, "method": {"name": "r²SCAN", "program": "dft", "known_error": "In our tests its isomer shifts missed 11 measured ones by 0.06 mm/s on average, of a range of 1.9."}, "notes": ["The parameters are for atoms at rest. Velocities are for the γ ray of 89.4 keV. The coupling is eQVzz, for the excited level's tabulated quadrupole moment Q of +231 mb (Stone, IAEA, INDC(NDS)-0833, 2021).", "The isomer shift is against Ru metal, from the density at the nucleus by a straight line that is fitted to the measured shifts of 11 sites. Four of those are complex ions, which we calculated in salts of our own choice. We haven't compared this nucleus's calculated couplings with measured ones."], "structure": {"cell": {"a": 5.503, "b": 3.707, "c": 6.962}, "sites": [["Ni", "4c", 0.1523, 0.25, 0.0618], ["Ru", "4c", 0.0274, 0.25, 0.6886], ["Si", "4c", 0.2473, 0.25, 0.381]], "relaxed_in": "r²SCAN", "starting_structure": "a guess, made by putting other elements into another crystal's structure, and relaxing or resizing it with learned potentials"}, "values": {"sites": {"Ru": {"isomer_shift_mm_per_s": -0.51, "quadrupole_coupling_mm_per_s": 0.28, "Vzz_1e21_V_per_m2": 3.65, "asymmetry": 0.73, "Vzz_axis": "towards a neighbouring Ni"}}}, "ground_state": {"method": "r²SCAN", "program": "dft", "energy_above_hull_meV_per_atom": 0, "magnetic_order": "none"}, "notes_on_the_results": {"notes": ["By Löwdin's projections, Ru's d orbitals hold 7.51 electrons, and dxy + dx²−y² − (dxz + dyz)/2 − dz² is +0.20, with z along the axis of Vzz. These counts move charge from anions to cations, so they compare only between sites with like neighbours, and to about 0.03 electron. A positive imbalance makes Vzz more positive, but uneven p orbitals, which aren't counted, often outweigh it."]}, "run_times": {"this_property": ["r²SCAN single point with electric field gradients (12 atoms, 1,344 k-points): 15 s on 16 vCPUs (AMD EPYC).", "r²SCAN single point with electric field gradients (12 atoms, 630 k-points): 27 s on 4 vCPUs (AMD EPYC).", "r²SCAN single point (12 atoms, 630 k-points): 39 s on 4 vCPUs (AMD EPYC).", "Together these used 8.4 vCPU-minutes."]}}